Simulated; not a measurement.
{"formula": "Zn3TeO6", "space_group": "R-3", "property": "elastic stiffness", "method": {"name": "r²SCAN, from the stresses under strains of about 1% with the atoms relaxed, at 0 K", "program": "dft", "known_error": "In our tests of r²SCAN on semiconductors and insulators without moments, the bulk modulus was typically 6% from the measured one (167 crystals), and the shear modulus 4%, mostly too high (57)."}, "notes": ["The constants are the independent ones, in Voigt's notation, with x along a and y in the plane of a and b.", "The first three moduli are a polycrystal's, as Hill's means of Reuss's and Voigt's bounds, and they give the sound speeds and the Debye temperature. The hydrostatic bulk modulus is a single crystal's, in the limit of zero pressure. The minimum conductivity is Cahill's estimate of what vibrations alone would carry in the same solid fully disordered, at high temperature, and isn't the crystal's.", "An elastically stable crystal can still have unstable vibrations.", "The values leave out spin–orbit coupling.", "The remaining notes are on the crystal's structure and ground state.", "The gap of an oxide of Zn, Cd, In or tetravalent Sn in r²SCAN is often half the real one."], "caution": "Some of these results are doubtful; see the notes after them.", "values": {"bulk_modulus_GPa": 138, "shear_modulus_GPa": 39.2, "young_modulus_GPa": 107, "poisson_ratio": 0.37, "elastically_stable": true, "elastic_constants_GPa": {"C11": 214, "C12": 122, "C13": 97.6, "C33": 186, "C44": 60.1, "C14": -13.7, "C15": 37.1}, "density_g_per_cm3": 6.22, "hydrostatic_bulk_modulus_GPa": 137, "bulk_modulus_bounds_GPa": [137, 139], "shear_modulus_bounds_GPa": [25.4, 52.9], "universal_anisotropy_index": 5.4, "bulk_over_shear_modulus": 3.52, "young_moduli_along_x_y_z_GPa": [67.5, 67.5, 129], "linear_compressibilities_along_x_y_z_per_TPa": [2.04, 2.04, 3.24], "longitudinal_sound_speed_km_per_s": 5.53, "transverse_sound_speed_km_per_s": 2.51, "mean_sound_speed_km_per_s": 2.83, "debye_temperature_K": 376, "minimum_lattice_thermal_conductivity_W_per_m_K": 1.2}, "structure": {"cell": {"a": 8.585, "c": 10.537}, "sites": [["Zn", "18f", 0.0383, 0.26, 0.2168], ["Te", "3a", 0, 0, 0], ["Te", "3b", 0, 0, 0.5], ["O", "18f", 0.0238, 0.1862, 0.8853], ["O", "18f", 0.0334, 0.2029, 0.4013]], "relaxed_in": "r²SCAN", "starting_structure": "a calculated one from the Alexandria database"}, "ground_state": {"method": "r²SCAN", "program": "dft", "energy_above_hull_meV_per_atom": 30, "magnetic_order": "none"}, "notes_on_the_results": {"notes": ["The crystal is so anisotropic that its polycrystal's shear modulus, and what follows from that, is only a rough guide.", "The remaining notes are on the crystal's structure and ground state.", "The crystal lies 30 meV per atom above another structure of this formula, one built by analogy with a form of Zn₂CoTeO₆, in space group C2/c.", "Another structure of this formula, a measured one (COD 2211529) in space group C2/c, lies 24 meV per atom below the crystal."]}, "run_times": {"this_property": ["r²SCAN relaxation in a fixed cell for the elastic constants, 5 runs (20 atoms, 108 k-points): from 9 s (2 steps) to 42 s (5 steps) on 16 vCPUs (Intel Xeon), summing to 2.7 min."]}}